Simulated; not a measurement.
{"material": "amorphous Si₆₅N₂₅H₁₀ at 2.596 g/cm³", "nominal_atomic_percent": {"H": 10.0, "N": 25.0, "Si": 65.0}, "how_its_cells_were_made": "Learned potentials (NEPs) cooled 6 melts of about 108 atoms (starting temperature 3200 to 3500 K) at 7 to 7.7 K/ps, at the stated density. Of several coolings of each, the amorphous one of lowest energy was annealed by the learned potential PET-MAD. The amorphous ones were 6 from NEP89. VASP, in r²SCAN+rVV10 without spin, then relaxed each glass's atoms at 0 K. Springs hindered gas molecules from forming while it was hot. The density is an input. So fast a quench leaves far more dangling bonds than a real film has, and the composition may really crystallise or unmix.", "cell": "Number 2 of 6. One cell's values scatter about the glass's.", "atoms_in_the_cell": {"H": 11, "N": 27, "Si": 71}, "structure": {"method": "A learned potential's quench, last relaxed in r²SCAN+rVV10 by our DFT code.", "cubic_cell_side_angstrom": 11.509, "positions_angstrom": {"H": [[7.11, 5.91, 9.08], [6.32, 3.94, 10.12], [5.64, 7.24, 8.4], [7.48, 2.07, 9.18], [0.15, 5.72, 5.68], [4.69, 10.97, 9.74], [4.75, 9.16, 8.92], [1.65, 7.37, 5.37], [1.02, 4.34, 10.48], [0.11, 7.94, 6.37], [8.21, 6.77, 3.93]], "N": [[2.42, 2.45, 4.73], [4.8, 2.88, 0.6], [3.95, 6.63, 6.51], [2.77, 5.35, 4.28], [7.74, 4.4, 4.83], [9.36, 5.26, 7.07], [4.87, 4.61, 8.12], [2.27, 0.5, 6.96], [7.59, 2.68, 0.24], [6.45, 8.54, 4.01], [3.64, 4.93, 1.79], [2.46, 4.41, 6.77], [6.31, 2.99, 3.0], [2.84, 6.07, 9.09], [4.69, 1.88, 7.52], [11.36, 3.27, 6.66], [0.24, 5.18, 8.48], [4.95, 3.76, 5.44], [6.81, 6.5, 6.13], [7.12, 3.68, 7.33], [4.61, 7.56, 1.65], [5.37, 8.93, 6.51], [5.7, 5.81, 3.65], [9.13, 3.91, 9.5], [6.32, 5.1, 1.17], [2.01, 2.8, 8.76], [3.83, 8.22, 4.3]], "Si": [[5.04, 5.94, 2.06], [3.45, 0.24, 10.05], [4.8, 0.08, 4.53], [3.48, 5.46, 7.65], [1.23, 8.85, 2.67], [9.81, 0.47, 2.17], [10.9, 3.39, 0.8], [9.33, 4.16, 4.12], [9.62, 9.13, 4.86], [9.76, 5.81, 2.54], [0.67, 8.45, 7.66], [1.62, 10.44, 10.01], [4.45, 9.88, 7.65], [0.87, 9.22, 0.37], [4.17, 8.19, 0.0], [2.15, 10.28, 7.64], [3.93, 10.89, 2.23], [4.01, 6.12, 10.42], [1.88, 0.7, 1.91], [1.19, 6.56, 9.1], [7.01, 1.44, 10.62], [3.54, 8.56, 2.62], [5.4, 0.38, 6.91], [1.91, 3.17, 10.49], [5.85, 5.16, 9.44], [10.62, 4.71, 5.95], [3.69, 4.17, 0.21], [5.49, 7.29, 6.94], [10.76, 7.74, 3.37], [6.27, 9.28, 10.88], [0.29, 5.47, 1.4], [9.1, 9.75, 7.01], [10.56, 2.56, 2.92], [10.85, 11.5, 7.34], [1.09, 11.02, 3.8], [0.28, 7.07, 11.19], [4.88, 1.39, 11.3], [8.65, 1.27, 5.26], [3.16, 3.95, 5.26], [5.43, 3.39, 7.09], [2.58, 0.75, 5.25], [8.01, 7.81, 0.05], [7.57, 11.49, 2.4], [10.34, 10.29, 0.74], [5.89, 11.01, 0.93], [11.43, 0.49, 9.59], [8.4, 2.93, 8.25], [3.06, 1.53, 8.17], [9.7, 10.61, 10.13], [7.81, 9.49, 3.51], [10.3, 11.25, 4.32], [7.76, 5.06, 6.44], [2.2, 4.85, 2.72], [5.12, 9.24, 4.84], [7.73, 0.08, 7.17], [6.31, 3.36, 1.29], [1.51, 2.64, 3.21], [10.17, 8.83, 8.77], [0.64, 1.58, 0.03], [6.12, 4.22, 4.21], [9.69, 7.08, 10.13], [3.02, 6.91, 5.09], [10.07, 2.1, 6.9], [9.2, 8.67, 1.84], [7.52, 10.94, 9.56], [6.82, 6.9, 4.4], [7.95, 5.69, 0.87], [8.87, 3.82, 11.24], [9.99, 5.25, 8.73], [6.68, 1.46, 3.83], [1.11, 3.85, 7.69]]}}, "density": {"method": "It's an input.", "g_per_cm3": 2.6}, "pressure": {"method": "The static pressure at that density, in r²SCAN+rVV10 by our DFT code.", "known_error": "It was within 1.5 GPa of VASP's in 19 films. It depends on the quench, and isn't a prediction of a deposited film's stress.", "gpa": 2.7}, "thermal_conductivity": {"method": "Calculated by the harmonic theory of Allen and Feldman, in r²SCAN+rVV10 without spin, by our plane-wave PAW DFT code. That relaxed the cell's atoms again at its volume, to 0.003 eV/Å, and found its force constants by perturbation theory, at 500 eV and the k-point (¼, ¼, ¼). They were interpolated to 4×4×4 wavevectors. The long-ranged forces of the Born charges are left out in this cell, where the filled and empty levels at that k-point, which may be a defect's, lie within 0.5 eV, and the levels there are smeared by 0.05 eV. A mode's diffusivity sums its couplings to the others by the heat flux, and we gave that sum's delta function a Gaussian's standard deviation of 1.3 meV, which is four spacings of the lower half of the modes. The modes have Bose–Einstein statistics, and the structure is frozen at every temperature. Anharmonicity, the long free paths of sound waves, any electrons' heat and a film's interfaces are left out.", "known_error": "It failed its check, and can read far too low. For 17 films of silicon nitride, silicon and carbon at room temperature, it gave a median 0.7 of the measured value, and 0.4 to 1.0 for eight in ten. It told them apart no better than one constant does. Hydrogenated silicon came out at a third of the measured value, and a bulk diamond-like carbon at under a tenth. Three carbon films read 0.8 to 1.5 at room temperature, and 0.4 to 0.9 at 100 K.", "cautions": ["Some of these results are doubtful; see the notes after them."], "at_300_k_w_per_m_k": 0.781, "along_x_y_and_z_at_300_k_w_per_m_k": [0.799, 0.755, 0.79], "by_temperature_w_per_m_k": {"100 K": 0.403, "150 K": 0.566, "200 K": 0.67, "250 K": 0.737, "300 K": 0.781, "400 K": 0.834, "500 K": 0.862, "600 K": 0.879}, "notes_on_the_results": {"cautions": ["In this cell, halving or doubling the Gaussian changes the value at 100 K by 11%."]}}, "run_times": ["r²SCAN+rVV10 relaxation, perturbation theory and Allen–Feldman sums in our DFT code (109 atoms): 682 s on 16 vCPUs (AMD EPYC)."]}